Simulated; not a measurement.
{"formula": "BaErCuS3", "space_group": "Cmcm", "property": "Seebeck coefficient against doping and temperature", "of": {"carriers": "holes"}, "method": {"name": "Boltzmann equation at a constant relaxation time, on HSE06's bands without spin–orbit coupling, as our own script fitted them to its levels and r²SCAN's", "program": "Our DFT code and BoltzTraP2 26.3.1", "known_error": "In our only tests with gaps over 1 eV in r²SCAN, on three oxides and TiCoSb, whose gaps reach 2.2 eV, it fell short of all 14 measured coefficients, typically by a third. Those tests were with spin–orbit coupling."}, "notes": ["BoltzTraP2 interpolated the bands from 167 k-points that symmetry leaves distinct, and misses further points near the edges by about 1 meV.", "Each mass is that of one parabolic band with as many holes and the same conductivity or Seebeck coefficient.", "The values without an axis are for grains of all orientations side by side.", "While one sign of carrier conducts, the coefficient depends on how the relaxation time changes with energy, and not on its length. The second set of values has scattering in proportion to the density of states, which in doped crystals missed measurements by more, nearly always falling short, and sometimes had the wrong sign.", "Doping only moves the Fermi level in the static crystal's bands, which is crude at 10²¹ per cm³. Phonon drag and polarons are left out, and whether the crystal can be so doped or so heated isn't calculated.", "The remaining notes are on the crystal's structure and ground state.", "Er is calculated as trivalent, with its 4f electrons held in the core, so their moment and levels are left out. Its PAW file is pslibrary's, regenerated with an added f projector that was set by agreement with VASP.", "r²SCAN puts Cu's and Ag's filled d levels too high, so such a compound's gap is typically 0.6 to 1.1 eV too narrow, and can close."], "caution": "Some of these results are doubtful; see the notes after them.", "structure": {"cell": {"a": 3.984, "b": 13.522, "c": 10.139}, "sites": [["Ba", "4c", 0, 0.256, 0.25], ["Er", "4a", 0, 0, 0], ["Cu", "4c", 0, 0.5322, 0.25], ["S", "4c", 0, 0.9351, 0.25], ["S", "8f", 0, 0.3696, 0.562]], "relaxed_in": "r²SCAN", "starting_structure": "a calculated one from the Materials Project"}, "values": {"net_doping_per_cm3": [1e+18, 1e+19, 1e+20, 1e+21], "seebeck_coefficient_microvolt_per_K": {"300 K": [494, 302, 153, 59], "600 K": [634, 437, 252, 105], "900 K": [704, 506, 313, 141]}, "seebeck_coefficient_with_scattering_by_density_of_states_microvolt_per_K": {"300 K": [400, 210, 68, 16], "600 K": [524, 328, 150, 40], "900 K": [600, 403, 214, 66]}, "seebeck_coefficient_by_axis_microvolt_per_K": {"a": {"300 K": [471, 280, 132, 63], "600 K": [616, 420, 240, 114], "900 K": [701, 504, 313, 154]}, "b": {"300 K": [501, 309, 155, 62], "600 K": [641, 445, 259, 107], "900 K": [708, 510, 316, 140]}, "c": {"300 K": [538, 346, 182, 54], "600 K": [655, 457, 265, 94], "900 K": [706, 508, 311, 127]}}, "conductivity_over_relaxation_time_1e18_per_ohm_m_s": {"300 K": [0.033, 0.32, 2.9, 23], "600 K": [0.027, 0.27, 2.5, 21], "900 K": [0.022, 0.22, 2.2, 18]}, "conductivity_over_relaxation_time_by_axis_1e18_per_ohm_m_s": {"a": {"300 K": [0.056, 0.54, 4.2, 27], "600 K": [0.038, 0.37, 3.4, 26], "900 K": [0.03, 0.3, 2.9, 24]}, "b": {"300 K": [0.018, 0.17, 1.6, 14], "600 K": [0.015, 0.15, 1.5, 13], "900 K": [0.013, 0.13, 1.3, 11]}, "c": {"300 K": [0.025, 0.25, 2.8, 27], "600 K": [0.027, 0.27, 2.7, 23], "900 K": [0.024, 0.24, 2.3, 20]}}, "fermi_level_below_the_valence_band_top_eV": {"300 K": [-0.08, -0.02, 0.06, 0.22], "600 K": [-0.23, -0.11, 0.02, 0.2], "900 K": [-0.42, -0.24, -0.06, 0.17]}, "conductivity_mass_in_electron_masses": {"300 K": [0.85, 0.87, 0.99, 1.2], "600 K": [1.1, 1.1, 1.1, 1.4], "900 K": [1.3, 1.3, 1.3, 1.5]}, "seebeck_mass_in_electron_masses": {"300 K": [1.0, 1.0, 1.4, 2.0], "600 K": [1.5, 1.5, 1.6, 1.9], "900 K": [1.7, 1.7, 1.7, 1.9]}, "highest_power_factor_over_relaxation_time_1e10_W_per_m_K2_s": {"300 K": 8.6, "600 K": 24, "900 K": 37}, "doping_at_that_power_factor_per_cm3": {"300 K": 6e+20, "600 K": 6e+20, "900 K": 8e+20}, "seebeck_coefficient_at_that_power_factor_microvolt_per_K": {"300 K": 77, "600 K": 134, "900 K": 160}, "with_a_coefficient_of_at_least_100_microvolt_per_K": {"highest_power_factor_over_relaxation_time_1e10_W_per_m_K2_s": {"300 K": 8.3}, "doping_at_that_power_factor_per_cm3": {"300 K": 3e+20}, "seebeck_coefficient_at_that_power_factor_microvolt_per_K": {"300 K": 100}}, "gap_of_these_bands_eV": 2.08}, "ground_state": {"method": "r²SCAN", "program": "our DFT code", "energy_above_hull_meV_per_atom": 0, "magnetic_order_without_4f_moments": "none"}, "notes_on_the_results": {"notes": ["The bands are r²SCAN's, corrected by a fit to HSE06's own levels at 59 k-points. Near the edges the fit misses a point that is left out of it by about 5 meV, on average.", "The bands have a gap of 2.08 eV, against a gap of 1.39 eV in r²SCAN. The 4f electrons of Er are held in the core. That leaves out their moments, which would scatter the carriers, and their levels, which may lie in the gap and trap them.", "Within 0.3 eV of their top, the valence bands have maxima at Γ (one valley), at Γ (one valley, 0.07 eV lower) and at Γ (one valley, 0.16 eV lower).", "These bands leave out spin–orbit coupling, which our DFT code can't give with the PAW files that we made to hold 4f in the core. It would change the coefficient wherever it splits or moves a band's edge. In VASP's r²SCAN, the bands have a gap of 1.39 eV with it, and a gap of 1.40 eV without.", "The highest power factor is sought among the dopings of 10¹⁷ to 10²¹ per cm³ that give the coefficient the carriers' own sign, and leave the Fermi level within 0.5 eV of the gap. At 300 K its coefficient is under 100 μV/K in size, so the carriers' own conduction of heat would leave a poor thermoelectric.", "The remaining notes are on the crystal's structure and ground state.", "Learned potentials relaxed some other structures of this formula and put them higher, and DFT didn't calculate them, so one may still be lower."]}, "run_times": {"this_property": ["Our DFT code, r²SCAN single point with band energies, 4 runs (12 atoms, 48 k-points): from 17 s (bands at 5 k-points) to 44 s (bands at 34 k-points) on 4 vCPUs (Intel Xeon), summing to 1.8 min.", "Our DFT code, r²SCAN single point with band energies, 2 runs (12 atoms, 48 k-points, bands at 85 k-points): 12 to 17 s each on 16 vCPUs (Intel Xeon).", "Gaussian-process model of a hybrid's correction to the bands, 3 runs: 1 to 2 s each on 4 vCPUs (AMD EPYC), summing to 4 s.", "Our DFT code, HSE06 single point with band energies, 2 runs (12 atoms, 24 k-points, light settings): 3.0 min (bands at 20 k-points) and 3.9 min (bands at 28 k-points) on 16 vCPUs (Intel Xeon).", "BoltzTraP2, band interpolation and Boltzmann transport (12 atoms, 9 bands, 167 irreducible k-points): 3 s on 4 vCPUs (AMD EPYC).", "BoltzTraP2, band interpolation and search for valleys (12 atoms, 9 bands, 167 irreducible k-points): 2 s on 4 vCPUs (AMD EPYC).", "Together these used 2.1 vCPU-hours."]}}